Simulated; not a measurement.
{"formula": "Sr2AuGe", "space_group": "P2_1/m", "property": "electric field gradients and quadrupole couplings", "method": {"name": "r²SCAN", "program": "dft", "known_error": "These runs use's own PAW data, which differ from the ground state's."}, "notes": ["The gradients are for atoms at rest. Vzz is the tensor's principal value of largest size. A coupling is the size of eQVzz/h, for the isotope's tabulated quadrupole moment Q (Stone, IAEA, INDC(NDS)-0833, 2021). A site's number counts its element's sites in the structure's order.", "Spin–orbit coupling is left out, which can move the gradients at and beside Au. In our tests it moved some heavy elements' by next to nothing, and Bi's in Bi₂Se₃ by over half."], "caution": "Some of these results are doubtful; see the notes after them.", "values": {"sites": {"Sr1": {"Vzz_1e21_V_per_m2": -2.06, "asymmetry": 0.58, "isotope": "87Sr", "quadrupole_coupling_size_MHz": 15.2, "highest_NQR_line_MHz": 2.46}, "Sr2": {"Vzz_1e21_V_per_m2": -1.98, "asymmetry": 0.89, "isotope": "87Sr", "quadrupole_coupling_size_MHz": 14.6, "highest_NQR_line_MHz": 2.27}, "Au": {"Vzz_1e21_V_per_m2": 41.5, "asymmetry": 0.77, "Vzz_axis": "at 89° to its shortest bond (to Ge)", "isotope": "197Au", "quadrupole_coupling_size_MHz": 549, "highest_NQR_line_MHz": 301}, "Ge": {"Vzz_1e21_V_per_m2": -6.51, "asymmetry": 0.63, "isotope": "73Ge", "quadrupole_coupling_size_MHz": 30.9, "highest_NQR_line_MHz": 4.98}}}, "structure": {"cell": {"a": 6.11, "b": 4.643, "c": 8.789, "beta": 108.77}, "sites": [["Sr", "2e", 0.2064, 0.25, 0.4237], ["Sr", "2e", 0.7142, 0.25, 0.9342], ["Au", "2e", 0.1644, 0.25, 0.7799], ["Ge", "2e", 0.6471, 0.25, 0.2859]], "relaxed_in": "r²SCAN", "starting_structure": "a calculated one from the Alexandria database"}, "ground_state": {"method": "r²SCAN", "program": "dft", "energy_above_hull_meV_per_atom": 58, "magnetic_order": "none"}, "notes_on_the_results": {"notes": ["By Löwdin's projections in the DFT code, Au's d orbitals hold 9.64 electrons, and dxy + dx²−y² − (dxz + dyz)/2 − dz² is −0.04, with z along the axis of Vzz. These counts move charge from anions to cations, so they compare only between sites with like neighbours, and to about 0.03 electron. A positive imbalance makes Vzz more positive, but uneven p orbitals, which aren't counted, often outweigh it.", "The gradient at Au is less sure than the known error says. Those of linear gold(I) were 11 to 38% too small, and those of square-planar gold(III) up to 1.9 mm/s off, most of all where the measured one is near zero.", "At Sr1, Sr2 and Ge, a coarser mesh of k-points may change the gradient by up to a quarter, or by 0.04 × 10²¹ V/m² where it is small.", "Where the asymmetry is near 1, Vzz's sign and axis say little."]}, "run_times": {"this_property": ["r²SCAN single point with electric field gradients (8 atoms, 1,680 k-points): 84 s on 16 vCPUs (Intel Xeon).", "r²SCAN single point with electric field gradients on a coarser k-mesh as a check (8 atoms, 864 k-points): 1.9 min on 4 vCPUs (Intel Xeon).", "r²SCAN single point (8 atoms, 378 k-points): 15 s on 16 vCPUs (AMD EPYC).", "Together these used 34 vCPU-minutes."]}}